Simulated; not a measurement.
{"formula": "Mg2Co3CrS8", "space_group": "R-3m", "property": "electric field gradients and quadrupole couplings", "method": {"name": "r²SCAN", "program": "dft", "known_error": "In our tests on 74 crystals, none a known magnet or with a U, 83 quadrupole couplings lay typically 10% from the measured ones, but small ones can be far off, and in four salts with nearly degenerate d orbitals Fe's Mössbauer splittings were mostly 1.6 to 3 times too large."}, "notes": ["The gradients are for atoms at rest. Vzz is the tensor's principal value of largest size. A coupling is the size of eQVzz/h, for the isotope's tabulated quadrupole moment Q (Stone, IAEA, INDC(NDS)-0833, 2021). A site's number counts its element's sites in the structure's order.", "The gradients are those of the magnetic state, whose order, uneven filling of the orbitals or slight distortion can give a site a gradient or an asymmetry that the structure's symmetry forbids. Where it makes a site's atoms differ, the largest is given. An NQR line leaves out the hyperfine field of that order, which would split it.", "The remaining notes are on the crystal's structure and ground state.", "r²SCAN can choose the wrong magnetic order, or give one to a crystal that really has none."], "caution": "Some of these results are doubtful; see the notes after them.", "values": {"sites": {"Mg": {"Vzz_1e21_V_per_m2": -0.087, "asymmetry": 0.0, "isotope": "25Mg", "quadrupole_coupling_size_MHz": 0.42, "highest_NQR_line_MHz": 0.126}, "Co": {"Vzz_1e21_V_per_m2": 1.43, "asymmetry": 0.86, "Vzz_axis": "at 83° to its shortest bond (to S)", "isotope": "59Co", "quadrupole_coupling_size_MHz": 14.5, "highest_NQR_line_MHz": 2.86}, "Cr": {"Vzz_1e21_V_per_m2": -1.86, "asymmetry": 0.0, "isotope": "53Cr", "quadrupole_coupling_size_MHz": 6.75, "highest_NQR_line_MHz": 3.37}, "S1": {"Vzz_1e21_V_per_m2": -2.39, "asymmetry": 0.0, "isotope": "33S", "quadrupole_coupling_size_MHz": 4.01, "highest_NQR_line_MHz": 2.01}, "S2": {"Vzz_1e21_V_per_m2": -5.03, "asymmetry": 0.44, "isotope": "33S", "quadrupole_coupling_size_MHz": 8.43, "highest_NQR_line_MHz": 4.35}}}, "structure": {"cell": {"a": 6.966, "c": 17.15}, "sites": [["Mg", "6c", 0, 0, 0.3749], ["Co", "9d", 0.5, 0, 0.5], ["Cr", "3a", 0, 0, 0], ["S", "6c", 0, 0, 0.2322], ["S", "18h", 0.1481, 0.8519, 0.0926]], "relaxed_in": "r²SCAN", "starting_structure": "a calculated one from the Materials Project"}, "ground_state": {"method": "r²SCAN", "program": "dft", "energy_above_hull_meV_per_atom": 74, "magnetic_order": "antiferromagnetic"}, "notes_on_the_results": {"notes": ["By Löwdin's projections, Co's d orbitals hold 7.71 electrons, and dxy + dx²−y² − (dxz + dyz)/2 − dz² is +0.01, with z along the axis of Vzz. These counts move charge from anions to cations, so they compare only between sites with like neighbours, and to about 0.03 electron. A positive imbalance makes Vzz more positive, but uneven p orbitals, which aren't counted, often outweigh it.", "Where the asymmetry is near 1, Vzz's sign and axis say little.", "The remaining notes are on the crystal's structure and ground state.", "Without a U, the gap in r²SCAN of a compound with moments on an open d shell can be several times too narrow."]}, "run_times": {"this_property": ["r²SCAN single point with electric field gradients (28 atoms, 98 k-points, spin-polarised): 34 s on 16 vCPUs (AMD EPYC).", "r²SCAN single point (28 atoms, 98 k-points, spin-polarised): 38 s on 16 vCPUs (AMD EPYC).", "Together these used 19 vCPU-minutes."]}}